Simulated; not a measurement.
{"formula": "BaTiO3", "space_group": "Pm-3m", "property": "relaxed structure and ground state", "method": {"name": "PBE+D3", "program": "dft", "in_general": "The crystal is relaxed with density functional theory in a plane-wave PAW code, using PBE+D3, with spin. That is PBE, a GGA functional, with the D3(BJ) correction for dispersion forces. DFT starts from a learned potential's guess (PET-MAD or PET-OMat) where that lies near the starting structure, and from the starting structure too where the guess goes far. A few collinear magnetic orders are tried wherever a moment survives, and the relaxation keeps the starting symmetry unless such an order lowers it. All this is at 0 K, for perfectly ordered crystals, without zero-point energy, spin–orbit coupling or a Hubbard U."}, "structure": {"cell": {"a": 3.992}, "sites": [["Ba", "1a", 0, 0, 0], ["Ti", "1b", 0.5, 0.5, 0.5], ["O", "3c", 0, 0.5, 0.5]], "relaxed_in": "PBE+D3", "starting_structure": "a calculated one from the Materials Project", "before_relaxation": {"space_group": "Pm-3m", "cell": {"a": 3.993}, "sites": [["Ba", "1a", 0, 0, 0], ["Ti", "1b", 0.5, 0.5, 0.5], ["O", "3c", 0, 0.5, 0.5]]}}, "values": {"volume_Å3_per_atom": 12.73, "density_g_per_cm3": 6.09, "formation_energy_eV_per_atom": -3.185, "band_gap_eV": 1.82, "least_direct_gap_eV": 1.92, "magnetic_order": "none"}, "measured": ["Measured at 298 K, in space group P4mm: a = 3.990 Å and c = 4.023 Å (Aimi et al., Journal of the Ceramic Society of Japan, 2020; COD 1559964). The relaxed volume is 0.7% smaller. The relaxed crystal is more symmetric than the measured one: its cell's shape differs by strains of up to 0.6%, and its atoms are displaced by up to 0.11 Å."], "notes_on_the_results": {"notes": ["Relaxed BaTiO₃: space group Pm-3m, 5 atoms in the primitive cell, 12.73 Å³ per atom, 6.09 g/cm³", "Neighbours: Ba has 12 O at 2.82 Å [BaO₁₂ cuboctahedron]. Ti has 6 O at 2.00 Å [TiO₆ octahedron]. O has 2 Ti at 2.00 Å (180° apart) and 4 Ba at 2.82 Å. The shortest Ba–Ti distance is 3.46 Å, Ba–Ba 3.99 Å and Ti–Ti 3.99 Å.", "Formation energy: −3.185 eV per atom, from bcc Ba (space group Im-3m), ω-Ti (space group P6/mmm; PBE+D3 puts this form 15 meV per atom lower than hcp Ti) and O₂ molecules.", "Magnetism: no moments survive from a start with parallel spins.", "Band gap (PBE+D3): 1.82 eV, indirect, from R to Γ. The least direct gap is 1.92 eV, at Γ."]}, "run_times": {"this_calculation": ["The learned potential PET-MAD, first guess at the structure, which DFT may not use (5 atoms): 10 s on 4 vCPUs (AMD EPYC).", "PBE+D3 single point, 2 runs (5 atoms): 3 s (686 k-points) and 4 s (128 k-points, spin-polarised) on 4 vCPUs (AMD EPYC).", "PBE+D3 relaxation (5 atoms, 128 k-points, 3 steps): 6 s on 4 vCPUs (AMD EPYC).", "PBE+D3 single point with band energies, 2 runs (5 atoms, 128 k-points): 1 s (bands at 44 k-points) and 1 s (bands at 4 k-points) on 4 vCPUs (AMD EPYC).", "s-dftd3, D3 dispersion energies at several volumes (5 atoms): 1 s on 4 vCPUs (AMD EPYC).", "Together these used 1.7 vCPU-minutes."]}}